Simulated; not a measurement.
{"formula": "MnNi", "space_group": "Pm-3m", "property": "shifts of the vibrations at Γ with pressure", "method": {"name": "harmonic modes at Γ, from force constants by displacements in r²SCAN, in cells with 2% less and more volume, with the shape and atoms relaxed, in the same magnetic order", "program": "The DFT code, with our own scripts for the modes and their slopes", "known_error": "In our only test on a metal, Sb, the slope was nearly twice the measured one, while in 14 insulators without moments, half of 62 measured slopes, all under 10 cm⁻¹ per GPa, were met within 0.4."}, "notes": ["A Grüneisen parameter is −d ln ν/d ln V, and a slope is that times the frequency over the bulk modulus, both at zero pressure and 0 K.", "In our tests, two codes' Grüneisen parameters differed by up to 0.15 for lines above 170 cm⁻¹, and mostly by up to 0.4 for those from 90 to 150, and none under 90 was compared.", "The k-points can move a metal's low modes far: in our tests a denser mesh raised one by half in one metal, and made a large imaginary one real in another.", "The remaining notes are on the crystal's structure and ground state.", "r²SCAN can give a metal moments that are too large, or that the real one lacks, and can choose the wrong order.", "r²SCAN's large moments on Mn made several metals' volumes over 5% too large in our tests."], "caution": "Some of these results are doubtful; see the notes after them.", "structure": {"cell": {"a": 2.921}, "sites": [["Mn", "1a", 0, 0, 0], ["Ni", "1b", 0.5, 0.5, 0.5]], "relaxed_in": "r²SCAN", "starting_structure": "a calculated one from the Materials Project"}, "values": {"highest_mode_slope_cm-1_per_GPa": 2.8, "highest_mode_gruneisen_parameter": 1.61, "least_gruneisen_parameter_of_modes_from_50_cm-1": 1.61, "modes": [{"frequency_cm-1": 262, "symmetry": "T1u", "allowed_in": "infrared", "gruneisen_parameter": 1.61, "slope_cm-1_per_GPa": 2.8, "kinetic_energy_and_motion": "Mn 52%, Ni 48%"}], "bulk_modulus_GPa": 151}, "ground_state": {"method": "r²SCAN", "program": "dft", "energy_above_hull_meV_per_atom": 0, "magnetic_order": "ferromagnetic"}, "notes_on_the_results": {"notes": ["If it's really a metal, free electrons largely hide the infrared lines.", "A separate calculation of its harmonic spectrum, by frozen waves, found no imaginary mode at its own wavevectors."]}, "run_times": {"this_property": ["r²SCAN relaxation in a fixed cell, 3 runs (2 atoms, 8,788 k-points, spin-polarised, 1 step): 8 to 9 s each on 4 vCPUs (Intel Xeon), summing to 26 s.", "r²SCAN finite-difference Γ-point phonons with their ground state, 3 runs (2 atoms, 8,788 k-points, spin-polarised): 20 to 22 s each on 16 vCPUs (AMD EPYC), summing to 64 s.", "Together these used 19 vCPU-minutes."]}}